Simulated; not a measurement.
{"formula": "YOF", "space_group": "R-3m", "property": "a dopant's or impurity's charge states, levels and formation energy", "of": {"defect": "interstitial Ta"}, "series": ["Guests between the atoms in YOF (R-3m)", "Ta between the atoms in different crystals"], "results": {"r²SCAN": {"method": {"name": "r²SCAN supercell at one k-point, searched from several starting structures in PBEsol, with more supplied afterwards, corrected for its size, and set against HSE06's band edges, with the energies of the states that are stable or nearly so from a larger supercell of 132 atoms", "program": "VASP 6.6.1 for the supercells and the alignment of the band edges, and our DFT code for the host's permittivities, gap in HSE06 and competing phases, with our own scripts for the search, the relaxations and the size correction", "known_error": "As it's run here, against 10 measured levels of interstitials (all in Si or Ge), this method was 0.08 eV off on average, or 7% of the gap (18% at worst), where guessing mid-gap is 27% off. Any that it didn't find in the gap (2) count as at its edge. That passed our mark. As it's run here, against 33 measured levels of 4d and 5d metals on a site (21 in Si or Ge), this method was 0.18 eV off on average, or 14% of the gap (35% at worst), and mostly too high, where guessing mid-gap is 26% off. Any that it didn't find in the gap (5) count as at its edge. That passed our mark. The tests of the method as it's run here weren't blind: the calculation, and our rules for which values count, were refined after results on those cases had been seen, though nothing was fitted to them. Formation energies were checked only for 8 interstitial 3d metals in Si, and were 0.43 eV (16%) from measured ones on average, and mostly too low.", "formation_energies": "They are VASP's, all lowered by 0.16 eV, which is our DFT code's difference from it on single points at a charge of +3, each with its own elements. That is because VASP's PAW files here are lighter. At a charge of +5 the shifted energy still lies about 0.11 eV above our DFT code's."}, "values": {"host_band_gap_in_HSE06_eV": 6.64, "stable_charges": [5, 3, 2, 1, 0], "further_charges_may_be_stable": true, "transition_levels": [{"charges": "+5/+3", "above_valence_band_eV": 2.89, "below_conduction_band_eV": 3.75}, {"charges": "+3/+2", "above_valence_band_eV": 3.55, "below_conduction_band_eV": 3.09}, {"charges": "+2/+1", "above_valence_band_eV": 3.9, "below_conduction_band_eV": 2.74}, {"charges": "+1/0", "above_valence_band_eV": null, "below_conduction_band_eV": null}], "formation_energy_with_fermi_level_at_valence_band_top_eV": {"+5": -11.56, "+4": -8.47, "+3": -5.79, "+2": -2.23, "+1": 1.66, "0": null}, "formation_energy_with_fermi_level_in_mid_gap_eV": 4.17, "growth_for_these_energies": {"favours_the_defect": "most", "chemical_potentials_from_elements_at_0_K_eV": {"Ta": 0.0}, "in_equilibrium_with": ["elemental Ta"]}, "unpaired_electrons": {"+5": 0, "+3": 2, "+2": 1, "+1": 0}, "capture_of_a_carrier": {"charge_before": 5, "captures": "electron", "zero_phonon_line_eV": 3.55, "relaxation_energy_eV": 1.49, "mean_phonon_energy_meV": 32, "huang_rhys_factor": 45.9, "classical_barrier_to_nonradiative_capture_eV": 0.71, "emission_peak_if_radiative_eV": 2.06, "emission_width_at_300_K_eV": 0.69}}, "bader_charges": {"method": "Bader's partition of r²SCAN's density in our DFT code, on VASP's structures and spins, in units of e. They are usually much smaller than formal charges.", "by_the_cell's_charge": {"+5": {"guest": 2.98, "nearest_neighbours": [{"element": "O", "count": 4, "mean_charge": -1.3, "in_the_perfect_crystal": -1.44}, {"element": "F", "count": 2, "mean_charge": -0.81, "in_the_perfect_crystal": -0.85}]}, "+3": {"nearest_neighbours": [{"element": "O", "count": 6, "mean_charge": -1.41, "in_the_perfect_crystal": -1.44}, {"element": "F", "count": 2, "mean_charge": -0.83, "in_the_perfect_crystal": -0.85}]}, "+2": {"guest": 1.76, "nearest_neighbours": [{"element": "O", "count": 6, "mean_charge": -1.42, "in_the_perfect_crystal": -1.44}, {"element": "F", "count": 2, "mean_charge": -0.83, "in_the_perfect_crystal": -0.85}]}, "+1": {"guest": 1.42, "nearest_neighbours": [{"element": "O", "count": 6, "mean_charge": -1.42, "in_the_perfect_crystal": -1.44}, {"element": "F", "count": 2, "mean_charge": -0.83, "in_the_perfect_crystal": -0.85}]}}}, "second_code": {"method": "Our DFT code repeated the stable states in r²SCAN as single points on VASP's structures and spins, with its own PAW files and its own energies of the elements. It then searched each for a lower electronic state, with the spin free and the atoms held. The structures, the band edges, any change in a larger supercell and any hydrogen-like estimate are taken from the first calculation, so those aren't checked.", "levels_above_valence_band": {"(+5/+3)": {"VASP_eV": 2.89, "dft_eV": 2.94, "difference_as_percent_of_the_gap": 0.8}, "(+3/+2)": {"VASP_eV": 3.55, "dft_eV": 3.59, "difference_as_percent_of_the_gap": 0.5}, "(+2/+1)": {"VASP_eV": 3.9, "dft_eV": 3.91, "difference_as_percent_of_the_gap": 0.3}}, "formation_energy_from_the_elements_in_mid_gap": {"VASP_eV": 4.33, "dft_eV": 4.17, "difference_as_percent": -3.7}, "search_by_charge": {"+5": "It found no state more than 0.05 eV lower.", "+3": "It found no state more than 0.05 eV lower.", "+2": "It found no state more than 0.05 eV lower.", "+1": "It found no state more than 0.05 eV lower."}}, "g0w0": {"method": "Our DFT code ran G₀W₀ from r²SCAN, without spin–orbit coupling, on the host's own cell, with a k-mesh of 8×8×4, and on the defect's closed shells, with the supercell's 66 sites and one k-point. A closed shell's quasiparticle gives the level with the atoms held, and our own code corrects that for the cell's size, taking its charge as a point. VASP's energy of the relaxation that follows is added where an electron leaves, and subtracted where one arrives. A level that takes several electrons at once is the mean of its steps. These levels weren't converged in the cell's size or checked against measurements, and a d or f level can depend strongly on the functional from which G₀W₀ starts.", "host's_gap_eV": 7.62, "levels": {"(+2/+1)": {"r²SCAN's_level_as_percent_of_HSE06's_gap": 59, "G₀W₀'s_level_above_its_valence_band_eV": 4.41, "as_percent_of_its_gap": 58, "steps": [{"from_charge": 1, "to_charge": 2, "G₀W₀'s_level_with_the_atoms_held_eV": 3.55, "r²SCAN's_relaxation_energy_in_the_first_supercell_eV": 0.75, "change_in_a_larger_supercell_eV": 0.11}]}}}}, "HSE06": {"method": {"name": "HSE06 supercell at one k-point, with the atoms relaxed from where r²SCAN left them after a search in PBEsol, and from the structures that were supplied afterwards, and corrected for its size, with r²SCAN's changes of energy in a larger supercell of 132 atoms", "program": "Our DFT code, after the semilocal runs in VASP 6.6.1, with our own scripts for the search, the relaxations and the size correction", "known_error": "As it's run here, against 9 measured levels of interstitials (all in Si or Ge), this method was 0.13 eV off on average, or 12% of the gap (28% at worst), where guessing mid-gap is 26% off. Any that it didn't find in the gap (2) count as at its edge. That missed our pass mark, since it lacked over a fifth of the levels. It gave no value for 1 more. As it's run here, against 33 measured levels of 4d and 5d metals on a site (21 in Si or Ge), this method was 0.12 eV off on average, or 10% of the gap (32% at worst), and mostly too high, where guessing mid-gap is 26% off. Any that it didn't find in the gap (6) count as at its edge. That passed our mark. The tests of the method as it's run here weren't blind: the calculation, and our rules for which values count, were refined after results on those cases had been seen, though nothing was fitted to them."}, "values": {"host_band_gap_eV": 6.64, "stable_charges": [5, 3, 2, 1, 0], "further_charges_may_be_stable": true, "transition_levels": [{"charges": "+5/+3", "above_valence_band_eV": 2.91, "below_conduction_band_eV": 3.73}, {"charges": "+3/+2", "above_valence_band_eV": 3.67, "below_conduction_band_eV": 2.97}, {"charges": "+2/+1", "above_valence_band_eV": 4.04, "below_conduction_band_eV": 2.6}, {"charges": "+1/0", "above_valence_band_eV": null, "below_conduction_band_eV": null}]}}, "DD-RSH-CAM": {"method": {"name": "DD-RSH-CAM supercell at one k-point, with the atoms relaxed from where r²SCAN left them after a search in PBEsol, and from the structures that were supplied afterwards, and corrected for its size, with r²SCAN's changes of energy in a larger supercell of 132 atoms", "program": "Our DFT code, after the semilocal runs in VASP 6.6.1, with our own scripts for the search, the relaxations and the size correction", "known_error": "As it's run here, against 9 measured levels of interstitials (all in Si or Ge), this method was 0.23 eV off on average, or 20% of the gap (54% at worst), and mostly too high, where guessing mid-gap is 26% off. Any that it didn't find in the gap (2) count as at its edge. That missed our pass mark, since it lacked over a fifth of the levels. It gave no value for 1 more. As it's run here, against 31 measured levels of 4d and 5d metals on a site (21 in Si or Ge), this method was 0.17 eV off on average, or 13% of the gap (32% at worst), and mostly too high, where guessing mid-gap is 25% off. Any that it didn't find in the gap (6) count as at its edge. That passed our mark. It gave no value for 2 more. The tests of the method as it's run here weren't blind: the calculation, and our rules for which values count, were refined after results on those cases had been seen, though nothing was fitted to them."}, "values": {"host_band_gap_eV": 8.52, "stable_charges": [5, 3, 2, 1, 0], "further_charges_may_be_stable": true, "transition_levels": [{"charges": "+5/+3", "above_valence_band_eV": 4.17, "below_conduction_band_eV": 4.35}, {"charges": "+3/+2", "above_valence_band_eV": 5.04, "below_conduction_band_eV": 3.48}, {"charges": "+2/+1", "above_valence_band_eV": 5.39, "below_conduction_band_eV": 3.13}, {"charges": "+1/0", "above_valence_band_eV": null, "below_conduction_band_eV": null}]}}}, "formation_energy_from_the_elements_in_mid_gap": {"about": "The guest comes from its element at 0 K, and any atom that it replaces returns to its own, so no compound limits their chemical potentials. The Fermi level is in the middle of HSE06's gap, and each method has its own lowest charge there. The elements have r²SCAN's structures and magnetic orders in each method, but for weak moments and moves worth under 0.05 eV, and any change that r²SCAN found in a larger supercell is added in each. Unless it's noted otherwise, the r²SCAN and rev-vdW-DF2 values are VASP's, shifted by our DFT code's difference from it on single points in r²SCAN. The HSE06 value comes from the same code and supercells as its levels, with no dispersion forces. The rev-vdW-DF2 value comes from single points in VASP on r²SCAN's structures and spins, at each charge within 0.5 eV of the lowest in r²SCAN. HSE06's and rev-vdW-DF2's formation energies haven't been checked against measurements. The charge in mid-gap is +3 in r²SCAN, +3 in HSE06, +2 in rev-vdW-DF2. HSE06's value rests on elemental Ta, and a hybrid is poorly suited to a metal with partly filled d bands.", "r²SCAN": {"program": "VASP, shifted towards our DFT code", "charge": 3, "energy_eV": 4.17}, "HSE06": {"program": "our DFT code", "charge": 3, "energy_eV": 4.02, "by_charge_with_fermi_level_at_valence_band_top_eV": {"+5": -11.76, "+3": -5.94, "+2": -2.26, "+1": 1.78}}, "rev-vdW-DF2": {"program": "VASP, shifted towards our DFT code", "charge": 2, "energy_eV": 4.5}, "agreement": {"on_the_sign": "they agree", "spread_eV": 0.48, "spread_as_percent_of_the_mean_size": 11}}, "explaining_quantities": {"about": "These are for the first supercell, and the charges that came out stable, except those whose energy is only an estimate. Each functional relaxes from the last one's structure, and stops once it's predicted to gain under 8 meV more (16 in r²SCAN, after its first step), so distances may be a few hundredths of an Å off its own minimum, or still the last one's. One k-point can split bonds that should be equal, by as much as 6% for a soft centre in a narrow gap, and so a splitting of that size doesn't show a real distortion. A guest's move off its site may be false too. Orbitals are Kohn–Sham ones at the supercell's one k-point, which misses the band edges, and count from that functional's own valence-band top with no correction for the cell's charge, so they aren't transition levels. The nearest atoms needn't all be bonded.", "host_band_edges_on_r²SCAN's_structure_with_the_mean_potentials_aligned": {"r²SCAN": {"valence_band_top_eV": 0.0, "conduction_band_bottom_eV": 5.5}, "HSE06": {"valence_band_top_eV": -0.74, "conduction_band_bottom_eV": 5.89}}, "host_static_permittivity_in_r²SCAN_principal_values": [11.8, 12.6, 12.6], "r²SCAN": {"moments_and_shares": "within VASP's atomic spheres", "by_charge": {"+5": {"nearest_atoms_Å": {"O": [1.9, 1.9, 1.91, 1.92], "F": [2.25, 2.28]}, "largest_move_of_a_host_atom_Å": 2.8, "the_cell's_moment_μB": 0, "highest_filled_orbital": {"eV": 0.06, "percent_on_the_guest": 0}, "lowest_empty_orbital": {"eV": 4.45, "percent_on_the_guest": 65}}, "+3": {"nearest_atoms_Å": {"O": [2.2, 2.2, 2.2, 2.2, 2.2, 2.2], "F": [2.32, 2.32]}, "largest_move_of_a_host_atom_Å": 0.26, "the_cell's_moment_μB": 2, "moment_on_the_guest_μB": 1.17, "highest_filled_orbital": {"eV": 1.87, "percent_on_the_guest": 58}, "lowest_empty_orbital": {"eV": 3.51, "percent_on_the_guest": 52}}, "+2": {"nearest_atoms_Å": {"O": [2.24, 2.24, 2.24, 2.24, 2.24, 2.24], "F": [2.33, 2.33]}, "largest_move_of_a_host_atom_Å": 0.25, "the_cell's_moment_μB": 1, "moment_on_the_guest_μB": 0.58, "highest_filled_orbital": {"eV": 3.08}, "lowest_empty_orbital": {"eV": 3.6, "percent_on_the_guest": 52}}, "+1": {"nearest_atoms_Å": {"O": [2.27, 2.27, 2.27, 2.27, 2.27, 2.27], "F": [2.34, 2.34], "Y": [2.79, 2.79, 2.79, 2.79]}, "largest_move_of_a_host_atom_Å": 0.19, "the_cell's_moment_μB": 0, "highest_filled_orbital": {"eV": 3.25, "percent_on_the_guest": 53}, "lowest_empty_orbital": {"eV": 5.49, "percent_on_the_guest": 0}}}}, "HSE06": {"moments_and_shares": "Hirshfeld's and Voronoi's, in our DFT code", "by_charge": {"+5": {"nearest_atoms_Å": {"O": [1.89, 1.89, 1.89, 1.91], "F": [2.24, 2.28]}, "largest_move_of_a_host_atom_Å": 2.8, "the_cell's_moment_μB": 0, "highest_filled_orbital": {"eV": 0.04, "percent_on_the_guest": 0}, "lowest_empty_orbital": {"eV": 5.72, "percent_on_the_guest": 8}}, "+3": {"nearest_atoms_Å": {"O": [2.19, 2.19, 2.19, 2.19, 2.19, 2.19], "F": [2.31, 2.31]}, "largest_move_of_a_host_atom_Å": 0.27, "the_cell's_moment_μB": 2, "moment_on_the_guest_μB": 1.19, "highest_filled_orbital": {"eV": 2.42, "percent_on_the_guest": 49}, "lowest_empty_orbital": {"eV": 4.82, "percent_on_the_guest": 39}}, "+2": {"nearest_atoms_Å": {"O": [2.23, 2.23, 2.23, 2.23, 2.23, 2.23], "F": [2.32, 2.32]}, "largest_move_of_a_host_atom_Å": 0.25, "the_cell's_moment_μB": 1, "moment_on_the_guest_μB": 0.59, "highest_filled_orbital": {"eV": 3.63, "percent_on_the_guest": 47}, "lowest_empty_orbital": {"eV": 4.91, "percent_on_the_guest": 40}}, "+1": {"nearest_atoms_Å": {"O": [2.26, 2.26, 2.26, 2.26, 2.26, 2.27], "F": [2.34, 2.34], "Y": [2.79, 2.8, 2.8, 2.8]}, "largest_move_of_a_host_atom_Å": 0.2, "the_cell's_moment_μB": 0, "highest_filled_orbital": {"eV": 3.91, "percent_on_the_guest": 46}, "lowest_empty_orbital": {"eV": 6.63, "percent_on_the_guest": 0}}}}, "DD-RSH-CAM": {"moments_and_shares": "Hirshfeld's and Voronoi's, in our DFT code", "by_charge": {"+5": {"nearest_atoms_Å": {"O": [1.88, 1.89, 1.89, 1.91], "F": [2.2, 2.26]}, "largest_move_of_a_host_atom_Å": 2.79, "the_cell's_moment_μB": 0, "highest_filled_orbital": {"eV": 0.01, "percent_on_the_guest": 0}, "lowest_empty_orbital": {"eV": 7.66, "percent_on_the_guest": 8}}, "+3": {"nearest_atoms_Å": {"O": [2.18, 2.18, 2.19, 2.19, 2.19, 2.19], "F": [2.29, 2.29]}, "largest_move_of_a_host_atom_Å": 0.26, "the_cell's_moment_μB": 2, "moment_on_the_guest_μB": 1.25, "highest_filled_orbital": {"eV": 2.75, "percent_on_the_guest": 52}, "lowest_empty_orbital": {"eV": 6.84, "percent_on_the_guest": 37}}, "+2": {"nearest_atoms_Å": {"O": [2.23, 2.23, 2.23, 2.23, 2.23, 2.23], "F": [2.31, 2.31]}, "largest_move_of_a_host_atom_Å": 0.24, "the_cell's_moment_μB": 1, "moment_on_the_guest_μB": 0.62, "highest_filled_orbital": {"eV": 4.23, "percent_on_the_guest": 49}, "lowest_empty_orbital": {"eV": 6.93}}, "+1": {"nearest_atoms_Å": {"O": [2.26, 2.26, 2.26, 2.26, 2.27, 2.27], "F": [2.33, 2.33], "Y": [2.78, 2.79, 2.79, 2.79]}, "largest_move_of_a_host_atom_Å": 0.19, "the_cell's_moment_μB": 0, "highest_filled_orbital": {"eV": 4.51, "percent_on_the_guest": 49}, "lowest_empty_orbital": {"eV": 8.53, "percent_on_the_guest": 0}}}}}, "structure": {"host": {"relaxed_in": "r²SCAN", "relaxed_by": "our DFT code", "cell": {"a": 3.796, "c": 18.899}, "sites": [["Y", "6c", 0, 0, 0.2415], ["O", "6c", 0, 0, 0.1213], ["F", "6c", 0, 0, 0.3695]], "starting_structure": "a measured one from the Crystallography Open Database"}, "defect_in_r²SCAN": {"supercell_vectors_Å": [[7.592, -6.575, 0.0], [-7.592, -2.192, 6.3], [-1.898, -7.671, -6.3]], "the_16_nearest_atoms_from_the_guest_by_charge_Å": {"+5": [["O", 1.48, -1.18, 0.11], ["O", -0.27, 1.88, 0.1], ["O", -1.64, -0.97, 0.09], ["O", -0.09, -0.05, 1.92], ["F", -0.26, -0.23, -2.22], ["F", 1.62, 0.94, -1.31], ["F", -2.5, 0.91, -1.63], ["F", -0.48, -2.72, -1.64], ["Y", -2.17, -1.3, -2.02], ["Y", -0.27, 2.13, 2.57], ["Y", 1.74, -1.27, 2.61], ["Y", -2.13, -1.24, 2.54], ["Y", 3.59, -0.1, -0.47], ["Y", 1.71, 3.18, -0.44], ["Y", 1.61, -3.44, -0.37], ["Y", -2.21, 3.13, -0.47]], "+3": [["O", 1.77, 1.02, -0.82], ["O", -1.77, -1.02, 0.81], ["O", 1.77, -1.02, 0.82], ["O", -1.77, 1.02, -0.82], ["O", 0.0, 2.05, 0.81], ["O", 0.0, -2.05, -0.81], ["F", -0.01, 0.01, 2.32], ["F", 0.0, -0.01, -2.32], ["Y", 2.06, 1.2, 1.59], ["Y", -2.07, 1.2, 1.58], ["Y", 0.0, 2.39, -1.58], ["Y", 2.07, -1.2, -1.58], ["Y", -2.06, -1.21, -1.59], ["Y", 0.0, -2.39, 1.58], ["F", 0.0, 2.17, -3.85], ["F", 0.0, -2.17, 3.85]], "+2": [["O", 1.81, 1.03, -0.81], ["O", -1.81, 1.02, -0.82], ["O", 1.81, -1.02, 0.82], ["O", -1.81, -1.04, 0.81], ["O", 0.0, 2.08, 0.83], ["O", 0.0, -2.08, -0.83], ["F", -0.01, 0.01, 2.33], ["F", 0.01, -0.01, -2.33], ["Y", 0.01, 2.34, -1.54], ["Y", -0.01, -2.34, 1.54], ["Y", -2.05, 1.18, 1.55], ["Y", 2.05, -1.18, -1.55], ["Y", 2.06, 1.2, 1.57], ["Y", -2.06, -1.2, -1.57], ["F", 0.0, 2.16, -3.85], ["F", 0.0, -2.16, 3.85]], "+1": [["O", 1.83, 1.06, -0.82], ["O", -1.83, 1.05, -0.83], ["O", 1.83, -1.05, 0.83], ["O", -1.83, -1.06, 0.82], ["O", 0.01, -2.12, -0.82], ["O", 0.0, 2.12, 0.83], ["F", 0.01, -0.01, -2.34], ["F", 0.0, 0.01, 2.34], ["Y", -2.01, -1.17, -1.54], ["Y", 2.01, 1.18, 1.54], ["Y", 0.0, -2.33, 1.54], ["Y", 0.0, 2.33, -1.53], ["Y", -2.02, 1.17, 1.53], ["Y", 2.03, -1.17, -1.53], ["F", 0.0, 2.16, -3.85], ["F", 0.0, -2.16, 3.86]]}}}, "notes": {"on all the methods": ["Charges from +5 to +1 were calculated, in a supercell of 66 atoms whose images lie 10.0 Å apart. There, at one mean-value k-point, away from Γ, VASP relaxed 83 defect structures with PBEsol, and then, with r²SCAN, the best at each charge that the defect held. A relaxation stops, often at its first step in the second functional, once it is predicted to gain under 4 meV more in the first or 8 meV in the second (16 after its first step), and that gain is counted. One that runs out of steps may have up to 50 meV left. The size correction (after Kumagai and Oba) uses a static permittivity of 11.8 to 12.6 by axis. Of the structures in PBEsol, 60 began from random places, at charges of +5, +4, +3, +2 and +1. Where PBEsol left other forms near the best there, the lowest few were relaxed in r²SCAN too. Last, eight in PBEsol began from the best structure of a nearby charge. That stage found no clearly lower state that is counted. Since the first supercell's size can decide between close structures, two more of them, at charges of +3 and +1, were relaxed in r²SCAN in a larger one too. No clearly lower state came of that. After all that, two more structures were supplied, since other runs of ours suggested a lower state or a further stable charge. At +5 and +4 there were two that we had reached by relaxations, at this charge or others, from a structure that our searches by DFT had found for another guest in this crystal. Each was relaxed in r²SCAN in the first supercell and, if it was sound there, in the larger one, which decides. That lowered r²SCAN's own state by 1.00 eV at +5 and 0.46 eV at +4. Each form that we had reached so was also tried in PBEsol at any nearby charge where it seemed promising, and only the best were supplied.", "But for what was supplied, only its likeliest places and some random ones were calculated, so a lower one may have been missed.", "A guest that takes a host atom's site, and leaves that atom between the others, can count as this defect too, but the search often misses such forms. The values aren't compared with those of the two as separate defects, which may cost less.", "At a charge of +5 it has in effect taken one Y's site in the first supercell, so the atom without a site is the host's.", "Only the nearest neighbours are listed, so longer bonds may be left out.", "Every value leaves out spin–orbit coupling, which in r²SCAN hardly changes the host's gap. It is strong in the 5d shell of Ta, so any level or spin that involves that shell is less sure.", "The host was relaxed with its symmetry kept. On a coarser k-mesh that both codes took, VASP's gap with the supercell's PAW files differs from our DFT code's in HSE06 by −0.002 eV (+0.0%), and in DD-RSH-CAM by +0.013 eV (+0.2%).", "DD-RSH-CAM's share of exact exchange comes from the electronic permittivity in r²SCAN, and wasn't made self-consistent. Fitted to the screening in the random-phase approximation on r²SCAN's bands, its inverse range is 1.47 Å⁻¹.", "The search can still miss a lower structure. In 91 settled defects of a random sample, twelve further random starting structures at each charge that they held lowered the least energy at some Fermi level by over 0.1 eV in 11, in r²SCAN's first supercell. The median of those falls was 0.4 eV (17% of the gap), and the largest 1.9 eV. Counting unstable charges too, 27 of 424 states fell by over 0.1 eV. This record's values include no such further random structures.", "To scale any error here, 0.1 eV is 1.5% of this crystal's gap in HSE06. The tests and other runs of ours that the methods' notes cite mostly used earlier builds of the programs."], "on r²SCAN": ["Aligned by the mean electrostatic potential, HSE06's valence-band top lies 0.74 eV below r²SCAN's, and its conduction-band bottom 0.39 eV above r²SCAN's, whose gap is 5.50 eV with the supercell's settings. Unless it is said below, a deep level stays put while those edges move, so its depth changes by that edge's shift.", "With r²SCAN, VASP also relaxed the states that are stable or nearly so in a larger supercell, of 132 atoms whose images lie 12.8 Å apart, and corrected them likewise. That changed their energies by +0.49 eV at +5, +0.17 eV at +4, −0.30 eV at +3, −0.14 eV at +2 and −0.03 eV at +1. The results include those changes, while the structures are the first cell's. Any other charge takes the change of the nearest one that was repeated. Counting from the valence-band top, the first cell alone gave (+5/+3) at 3.29 eV; (+3/+2) at 3.38 eV; (+2/+1) at 3.79 eV; (+1/0) not settled. A still larger cell might move (+5/+3), (+3/+2), (+2/+1) and the formation energy by up to as much again, either way.", "The level (+5/+3) takes more than one electron at once (negative U), and there the charge +4 lies 0.20 eV higher. The level (+1/0) isn't settled: at a charge of 0, its electron might trap itself in so polar a crystal, and no distortion that would trap it was calculated. It isn't known whether the defect can turn negative.", "At a charge of +3, with two unpaired electrons and 68% of the atoms' spin on one Ta, it has 6 O at 2.20 Å and 2 F at 2.32 Å. At a charge of +2, with one unpaired electron and 64% of the atoms' spin on one Ta, it has 6 O at 2.24 Å and 2 F at 2.33 Å. At a charge of +1, it has 6 O at 2.27 Å and 2 F at 2.34 Å. At a charge of +5, it has 4 O at 1.91 Å and 2 F at 2.25 to 2.28 Å, and one Y atom has moved 2.8 Å away from it.", "At a charge of +5 the defect can capture an electron from the conduction-band bottom, which frees 3.55 eV. The atoms then move, by 6.2 amu^½ Å in mass-weighted distance, and give 1.49 eV to phonons, so the emission peaks at 2.06 eV. That relaxation includes its change of +0.28 eV from the first supercell to the larger one in r²SCAN, since that cell changed the two charges' energies unequally. Of the first supercell's 1.21 eV, 0.21 eV is the correction for the cell's size, mostly for the ions' polarisation beyond it. The motion and its forces are only those within the cell. By the forces that set off that motion, the phonons' mean energy is 32 meV, and so the Huang–Rhys factor is 46. That makes the band 0.52 eV wide at half its height in the cold, and 0.69 eV at 300 K. The two states' parabolas cross 0.71 eV up, which is the classical barrier to capture without light. Any error in HSE06's gap passes into these energies. This capture is at the level (+5/+4), 3.09 eV above the valence-band top and 3.55 eV below the conduction-band bottom. That isn't among the levels above, since the state at a charge of +4 misses being stable by 0.20 eV where it comes nearest. In that state, with one unpaired electron and 81% of the atoms' spin on one Ta and one Y, it has 4 O at 1.91 to 2.05 Å and 1 F at 2.24 Å, and one Y atom has moved 2.6 Å away from it. Stiff modes rule the phonons' mean energy, so the Huang–Rhys factor is a lower bound. This isn't the light of a transition within Ta's own d or f shells, which wasn't calculated. The electron is taken from its band's edge, though by this method it first traps itself in this crystal, by perhaps 0.66 eV, which would lower the zero-phonon line by as much. In our tests of an earlier version of this method in GaN, emission peaks were 0.15 to 0.9 eV too low, or 4 to 26% of its gap.", "Where Ta has a partly filled d or f shell, its levels are less sure, since r²SCAN misplaces such a shell. At a charge of +5 the correction for the cell's size is 4.0 eV. It takes the charge as a point, and hasn't been tested here at so high a charge, so what rests on that state is less sure than usual.", "These further numbers aren't settled. With a calculated band mass of 1.3 free-electron masses, a hydrogen-like model would bind the electron at a charge of 0 by roughly 0.12 eV.", "These numbers aren't settled, and are only for information. With the Fermi level at the valence-band top, the formation energy came out at 8.18 eV or less at a charge of 0. A bound isn't a run's energy, but that of the next charge with a weakly bound carrier added.", "With the Fermi level less than 2.31 eV above the valence-band top its energy is below zero, so it would form until it had pushed the Fermi level back.", "The size correction reaches 4.0 eV in the first supercell, so the energy at a charge of +5, +4 and +3 is less sure. HSE06 often makes so wide a gap too narrow, by a few tenths of an eV or, in the widest, by over 2 eV, so levels may lie further from one edge or both than is given, and one just inside the true gap may be missed. The edges' error also passes into the formation energies of charged states, and of those with a shallow or localised carrier.", "The chemical potentials rest on energies at 0 K in r²SCAN, by our DFT code, of the elements, the host and any competing phases, each relaxed within its symmetry and searched for lower magnetic states in small cells. Those phases were picked from lists of known and predicted crystals by earlier calculations and learned potentials' estimates, so one may have been missed. Unmeasured cells that seem to be only the host with a little of the guest weren't counted."], "on HSE06": ["Our DFT code then relaxed the perfect cell and seven of the defect's structures in HSE06, on the same lattice. The perfect cell's atoms moved by up to 0.01 Å, which gained 0.02 eV, and the defect's structures were given the same moves beforehand. The valence-band top and the gap of 6.64 eV are HSE06's by our DFT code for the crystal's own cell, whose atoms were relaxed likewise, but on a k-mesh and with its symmetry kept. That hardly changed the gap.", "At each structure's end our DFT code searched for a lower electronic state, with the net spin free. The atoms were held in that search, so it can miss a state that is lower only once they have moved. For the states that count it found none more than 0.03 eV lower.", "Last, this hybrid relaxed the defect straight from each supplied structure. At +5 and +4 that gave the state that counts, whose gain on relaxing is from there.", "With r²SCAN, VASP also relaxed the states that are stable or nearly so in a larger supercell, of 132 atoms whose images lie 12.8 Å apart, and corrected them likewise. That changed their energies by +0.49 eV at +5, +0.17 eV at +4, −0.30 eV at +3, −0.14 eV at +2 and −0.03 eV at +1. HSE06 wasn't run in that cell, and its energies at those charges are given the same changes. A still larger cell might move a level by up to as much again, either way. Any other charge takes the change of the nearest one that was repeated.", "As the Fermi level rises through the gap, the defect's charge goes from +5 to +3, then +2, then +1, then 0. (+5/+3) lies 2.91 eV above the valence-band top and 3.73 eV below the conduction-band bottom. It takes more than one electron at once (negative U), and there the charge +4 lies 0.21 eV higher. (+3/+2) lies 3.67 eV above the valence-band top and 2.97 eV below the conduction-band bottom. (+2/+1) lies 4.04 eV above the valence-band top and 2.60 eV below the conduction-band bottom. (+1/0) isn't settled: at a charge of 0, its electron might trap itself in so polar a crystal, and no distortion that would trap it was calculated. It isn't known whether the defect can turn negative.", "Counting from the valence-band top, the study from r²SCAN's energies, in the same gap, has (+5/+3) at 2.89 eV; (+3/+2) at 3.55 eV; (+2/+1) at 3.90 eV; (+1/0) not settled.", "At a charge of +3, with two unpaired electrons and 60% of the atoms' spin on one Ta, it has 6 O at 2.19 Å and 2 F at 2.31 Å. At a charge of +2, with one unpaired electron and 59% of the atoms' spin on one Ta, it has 6 O at 2.23 Å and 2 F at 2.32 Å. At a charge of +5, it has 4 O at 1.89 Å and 2 F at 2.24 to 2.28 Å, and one Y atom has moved 2.8 Å away from it. At a charge of +1, it has 6 O at 2.26 Å and 2 F at 2.34 Å.", "The defect's own relaxation in HSE06 gained 0.03 eV at +5, 0.02 eV at +4, 0.02 eV at +3, 0.01 eV at +2 and 0.01 eV at +1.", "The following capture's numbers are only for information, and aren't settled, since one of its two states isn't counted as stable. That relaxation includes its change of +0.28 eV from the first supercell to the larger one in r²SCAN, since that cell changed the two charges' energies unequally. Of the first supercell's 1.43 eV, 0.36 eV is the correction for the cell's size, mostly for the ions' polarisation beyond it. The motion and its forces are only those within the cell. By the forces that set off that motion, the phonons' mean energy is 32 meV, and so the Huang–Rhys factor is 54. That makes the band 0.55 eV wide at half its height in the cold, and 0.74 eV at 300 K. The two states' parabolas cross 0.48 eV up, which is the classical barrier to capture without light. Any error in HSE06's gap passes into these energies. That isn't among the levels above, since the state at a charge of +4 misses being stable by 0.21 eV where it comes nearest. In that state, with one unpaired electron and 57% of the atoms' spin on one Ta, it has 4 O at 1.90 to 2.04 Å and 1 F at 2.23 Å, and one Y atom has moved 2.6 Å away from it.", "Where Ta has a partly filled d or f shell, its levels are less sure, since its starting structures and spins come mostly from semilocal functionals, and a hybrid too can misplace such a shell. At a charge of +5 the correction for the cell's size is 3.3 eV. It takes the charge as a point, and hasn't been tested here at so high a charge, so what rests on that state is less sure than usual.", "HSE06 often makes so wide a gap too narrow, by a few tenths of an eV or, in the widest, by over 2 eV, so levels may lie further from one edge or both than is given, and one just inside the true gap may be missed."], "on DD-RSH-CAM": ["Our DFT code then relaxed the perfect cell and seven of the defect's structures in DD-RSH-CAM, on the same lattice. The perfect cell's atoms moved by up to 0.01 Å, which gained 0.02 eV, and the defect's structures were given the same moves beforehand. The valence-band top and the gap of 8.52 eV are DD-RSH-CAM's by our DFT code for the crystal's own cell, whose atoms were relaxed likewise, but on a k-mesh and with its symmetry kept. That hardly changed the gap. DD-RSH-CAM's share of exact exchange falls from 100% at short range to 31% at long range, which is the inverse of the crystal's electronic permittivity, and is half way between at 0.3 Å.", "At each structure's end our DFT code searched for a lower electronic state, with the net spin free. The atoms were held in that search, so it can miss a state that is lower only once they have moved. For the states that count it found none more than 0.03 eV lower.", "Last, this hybrid relaxed the defect straight from each supplied structure. At +5 and +4 that gave the state that counts, whose gain on relaxing is from there.", "With r²SCAN, VASP also relaxed the states that are stable or nearly so in a larger supercell, of 132 atoms whose images lie 12.8 Å apart, and corrected them likewise. That changed their energies by +0.49 eV at +5, +0.17 eV at +4, −0.30 eV at +3, −0.14 eV at +2 and −0.03 eV at +1. DD-RSH-CAM wasn't run in that cell, and its energies at those charges are given the same changes. A still larger cell might move a level by up to as much again, either way. Any other charge takes the change of the nearest one that was repeated.", "As the Fermi level rises through the gap, the defect's charge goes from +5 to +3, then +2, then +1, then 0. (+5/+3) lies 4.17 eV above the valence-band top and 4.35 eV below the conduction-band bottom. It takes more than one electron at once (negative U), and there the charge +4 lies 0.30 eV higher. (+3/+2) lies 5.04 eV above the valence-band top and 3.48 eV below the conduction-band bottom. (+2/+1) lies 5.39 eV above the valence-band top and 3.13 eV below the conduction-band bottom. (+1/0) isn't settled: at a charge of 0, its electron might trap itself in so polar a crystal, and no distortion that would trap it was calculated. It isn't known whether the defect can turn negative.", "Counting from the valence-band top, the study from r²SCAN's energies, in HSE06's gap of 6.6 eV, has (+5/+3) at 2.89 eV; (+3/+2) at 3.55 eV; (+2/+1) at 3.90 eV; (+1/0) not settled. That puts (+5/+3) 3.75 eV, (+3/+2) 3.09 eV and (+2/+1) 2.74 eV below HSE06's conduction-band bottom.", "At a charge of +3, with two unpaired electrons and 62% of the atoms' spin on one Ta, it has 6 O at 2.19 Å and 2 F at 2.29 Å. At a charge of +2, with one unpaired electron and 62% of the atoms' spin on one Ta, it has 6 O at 2.23 Å and 2 F at 2.31 Å. At a charge of +5, it has 4 O at 1.89 Å and 2 F at 2.20 to 2.26 Å, and one Y atom has moved 2.8 Å away from it. At a charge of +1, it has 6 O at 2.27 Å and 2 F at 2.33 Å.", "The defect's own relaxation in DD-RSH-CAM gained 0.11 eV at +5, 0.08 eV at +4, 0.04 eV at +3, 0.02 eV at +2 and 0.01 eV at +1.", "The following capture's numbers are only for information, and aren't settled, since one of its two states isn't counted as stable. That relaxation includes its change of −0.26 eV from the first supercell to the larger one in r²SCAN, since that cell changed the two charges' energies unequally. Of the first supercell's 2.37 eV, 0.78 eV is the correction for the cell's size, mostly for the ions' polarisation beyond it. The motion and its forces are only those within the cell. By the forces that set off that motion, the phonons' mean energy is 56 meV, and so the Huang–Rhys factor is 38. That makes the band 0.81 eV wide at half its height in the cold, and 0.91 eV at 300 K. The two states' parabolas cross 0.66 eV up, which is the classical barrier to capture without light. Any error in DD-RSH-CAM's gap passes into these energies. That isn't among the levels above, since the state at a charge of +4 misses being stable by 0.30 eV where it comes nearest. In that state, with one unpaired electron and 61% of the atoms' spin on one Ta, it has 4 O at 1.90 to 2.03 Å and 1 F at 2.21 Å, and one Y atom has moved 2.6 Å away from it.", "Where Ta has a partly filled d or f shell, its levels are less sure, since its starting structures and spins come mostly from semilocal functionals, and a hybrid too can misplace such a shell. At a charge of +5 the correction for the cell's size is 3.3 eV. It takes the charge as a point, and hasn't been tested here at so high a charge, so what rests on that state is less sure than usual.", "In our tests on oxides of Zn, Cd or main-group metals, DD-RSH-CAM's gap was usually wider than the measured one, in nine of them by 0.7 eV on average. So this gap may be too wide, and levels may lie nearer one edge or both than is given."]}, "run_times": ["HSE06 single point, with a search for lower states, in our DFT code (66 atoms): 251 s on 8 vCPUs (AMD EPYC).", "HSE06 relaxation, with a search for lower states, in our DFT code, 6 runs (66 to 67 atoms): 174 to 1,248 s each on 8 vCPUs (AMD EPYC, Intel Xeon).", "HSE06 band edges of the host in our DFT code (6 atoms): 12 s on 16 vCPUs (AMD EPYC).", "HSE06 relaxation of the host's own cell in our DFT code (6 atoms): 43 s on 8 vCPUs (AMD EPYC).", "HSE06 band edges of the host in our DFT code (6 atoms): 22 s on 8 vCPUs (AMD EPYC).", "DD-RSH-CAM single point, with a search for lower states, in our DFT code (66 atoms): 415 s on 8 vCPUs (AMD EPYC).", "DD-RSH-CAM relaxation, with a search for lower states, in our DFT code, 6 runs (66 to 67 atoms): 368 to 2,741 s each on 8 vCPUs (AMD EPYC, Intel Xeon).", "DD-RSH-CAM band edges of the host in our DFT code (6 atoms): 27 s on 16 vCPUs (AMD EPYC).", "DD-RSH-CAM relaxation of the host's own cell in our DFT code (6 atoms): 59 s on 8 vCPUs (AMD EPYC).", "DD-RSH-CAM band edges of the host in our DFT code (6 atoms): 104 s on 8 vCPUs (Intel Xeon).", "HSE06 relaxation, with a search for lower states, in our DFT code, 2 runs (67 atoms): 18 to 20 s each on one H100.", "HSE06 single point, with a search for lower states, in our DFT code (67 atoms): 19 s on one H100.", "DD-RSH-CAM relaxation, with a search for lower states, in our DFT code, 2 runs (67 atoms): 29 to 54 s each on one H100.", "DD-RSH-CAM single point, with a search for lower states, in our DFT code (67 atoms): 15 s on one H100.", "HSE06 single point of a reference in our DFT code (1 atoms): 27 s on 8 vCPUs (AMD EPYC).", "r²SCAN single point, with a search for lower states, in our DFT code, 5 runs (66 to 67 atoms): 31 to 232 s each on 8 vCPUs (AMD EPYC, AMD EPYC 9755, Intel Xeon).", "r²SCAN single point of a reference in our DFT code (1 atoms): 4 s on 8 vCPUs (AMD EPYC).", "G₀W₀ of the host in our DFT code (6 atoms): 42 s on 16 vCPUs (AMD EPYC).", "G₀W₀ of a doped supercell in our DFT code (67 atoms): 188 s on 16 vCPUs (Intel Xeon)."]}